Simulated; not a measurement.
{"formula": "TiTa2O6", "space_group": "C2/m", "property": "surface energy and work function", "of": {"face": "(0 0 1)", "terminations": ["Ti, with O at 0.87 Å beneath it as cut", "O, with TaO3 at 0.33 Å beneath it as cut"]}, "method": {"name": "r²SCAN on a slab", "program": "dft"}, "notes": ["The cut breaks 9.8 Ti–O (1.97 to 2.08 Å) and 6.5 Ta–O (2.09 Å) bonds per nm², for the two new faces together.", "The slab's two sides differ, so its energy and stress are their means, and any pair of numbers is in the order of the terminations.", "The slab is bare and stoichiometric. A learned potential (PET-OMat) chose its cut and starting positions, from which r²SCAN relaxed it, with its middle held.", "The values leave out spin–orbit coupling.", "The remaining notes are on the crystal's structure and ground state.", "Without a U, r²SCAN can turn an insulating oxide or halide with moments into a metal.", "r²SCAN can give a metal moments that are too large, or that the real one lacks, and can choose the wrong order."], "caution": "Some of these results are doubtful; see the notes after them.", "structure": {"cell": {"a": 9.062, "b": 6.779, "c": 7.415, "beta": 114.83}, "sites": [["Ti", "2a", 0, 0, 0], ["Ti", "2c", 0, 0, 0.5], ["Ta", "4i", 0.3165, 0, 0.3187], ["Ta", "4i", 0.3308, 0, 0.8226], ["O", "4g", 0, 0.3058, 0], ["O", "4i", 0.1, 0, 0.3092], ["O", "4i", 0.2431, 0, 0.0295], ["O", "4i", 0.4353, 0, 0.6293], ["O", "8j", 0.1729, 0.2043, 0.6711]], "relaxed_in": "r²SCAN", "starting_structure": "a calculated one from the Alexandria database", "slab": {"atoms": 72, "thickness_A": 13.5, "surface_cell": {"a": 5.66, "b": 11.13, "gamma": 77.2}}}, "values": {"mean_surface_energy_J_per_m2": null, "work_function_eV": null}, "ground_state": {"method": "r²SCAN", "program": "dft", "energy_above_hull_meV_per_atom": 37, "magnetic_order": "antiferromagnetic", "kind_of_order_is_decided_in_this_method": false}, "notes_on_the_results": {"notes": ["The slab, or the cell that it's set against, may not have kept the crystal's state of spins and orbitals. So its figures are unreliable, and none is given as a value.", "In r²SCAN+U (U = 1.4 eV on Ti) the crystal is a metal. Here it's relaxed and cut without the U, which our slabs keep only for closed shells, or for magnets with a clear gap. The slab's d or f electrons may still have settled in other orbitals than the crystal's, which isn't checked directly.", "The remaining notes are on the crystal's structure and ground state.", "Another structure of this formula, one from the Materials Project in space group C2/m, which starts out like the crystal and relaxes to a lower minimum, lies 8 meV per atom below the crystal."], "on_the_method": {"known_error": "None applies, since it gives no value."}}, "run_times": {"this_property": ["The learned potential PET-OMat, first guess at the structure, which DFT may not use (36 atoms): 8 s on 4 vCPUs (Intel Xeon).", "The learned potential PET-OMat, screening and relaxations of candidate slabs, 5 runs: from 10 s (at most 96 atoms) to 14 min (at most 170 atoms, 12 faces) on 16 vCPUs (AMD EPYC), summing to 25 min.", "r²SCAN relaxation in a fixed cell, 4 runs (spin-polarised, cell with vacuum): from 9.3 min (72 atoms, 28 k-points, 9 steps) to 18 min (144 atoms, 15 k-points, 14 steps) on 16 vCPUs (AMD EPYC), summing to 48 min.", "r²SCAN single point, 7 runs (spin-polarised): from 3.0 min (36 atoms, 500 k-points) to 14 min (108 atoms, 40 k-points, cell with vacuum) on 16 vCPUs (AMD EPYC), summing to 50 min.", "Together these used 33 vCPU-hours.", "These runs were for 4 cuts of its faces together."]}}